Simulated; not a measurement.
{"formula": "SrNiC2", "space_group": "Amm2", "property": "effective masses", "method": {"name": "r²SCAN without spin–orbit coupling or phonons, as the bare bands' conductivity masses, averaged over each edge's carriers at 300 K", "program": "The DFT code and BoltzTraP2 26.3.1", "known_error": "We have no test on the edges of a gap that may lie between d levels, whose masses depend strongly on the functional."}, "notes": ["A carrier's mass is the harmonic mean over directions.", "The distance to the next band is the least at one k-point, among the states within 0.1 eV of the edge.", "Coordinates of k are in the reciprocal axes of the conventional cell.", "The remaining notes are on the crystal's structure and ground state.", "In an intermetallic compound, boride, carbide or silicide of a transition metal, the gap in r²SCAN can be too wide as well as too narrow."], "caution": "Some of these results are doubtful; see the notes after them.", "structure": {"cell": {"a": 4.01, "b": 4.573, "c": 6.119}, "sites": [["Sr", "2a", 0, 0, 0], ["Ni", "2b", 0.5, 0, 0.3805], ["C", "4e", 0.5, 0.1452, 0.6871]], "relaxed_in": "r²SCAN", "starting_structure": "a calculated one from the Alexandria database"}, "values": {"electron_mass_mₑ": 1.1, "electron_masses_by_direction_mₑ": {"along a": 0.71, "along b": 1.3, "along c": 2.1}, "electron_density_of_states_mass_mₑ": 2.0, "effective_density_of_conduction_states_at_300_K_per_cm3": 7.3e+19, "conduction_bottom_at": "zone-boundary point k = (0.5, 0.5, 0.5)", "distance_to_the_next_conduction_band_eV": 2.86, "hole_mass_mₑ": 1.5, "hole_masses_by_direction_mₑ": {"along c": 0.73, "along a": 3.0, "along b": 4.2}, "hole_density_of_states_mass_mₑ": 2.9, "effective_density_of_valence_states_at_300_K_per_cm3": 1.3e+20, "valence_top_at": "near k = (0.5, 0.12, 0)", "distance_to_the_next_valence_band_eV": 0.83}, "ground_state": {"method": "r²SCAN", "program": "dft", "energy_above_hull_meV_per_atom": 0, "magnetic_order": "none"}, "notes_on_the_results": {"notes": ["HSE06 puts the valence top near k = (0.5, 0.25, 0.05), so the holes' masses may differ from these.", "The gap of these bands, 0.18 eV, is well under HSE06's with spin–orbit coupling, 0.56, but HSE06 can overstate the gaps of such compounds, so either may be the nearer."]}, "run_times": {"this_property": ["r²SCAN single point with band energies, 6 runs (4 atoms, 384 k-points): from 6 s (bands at 1 k-point) to 13 s (bands at 320 k-points) on 4 vCPUs (AMD EPYC), summing to 63 s.", "BoltzTraP2, band interpolation and Boltzmann transport (4 atoms, 2 bands, 674 irreducible k-points): 14 s on 4 vCPUs (AMD EPYC).", "Together these used 5.1 vCPU-minutes."]}}